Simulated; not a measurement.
{"formula": "PdAs", "space_group": "Pnma", "property": "plasma frequency and Fermi velocity", "method": {"name": "r²SCAN", "program": "The DFT code and BoltzTraP2 26.3.1", "known_error": "In our tests on 28 metals, its plasma frequencies missed the measured ones by 13% in the median and were mostly too high, most of all in the magnets Fe and FeSn, at 1.7 and 2.6 times the measured."}, "notes": ["BoltzTraP2 interpolated the bands from 1683 irreducible k-points. The sums over the Fermi surface are at 300 K, without spin–orbit coupling. The plasma frequency is Drude's, unscreened. All electrons are taken to have one mean free path λ, which isn't calculated. Correlations that make electrons heavier are left out."], "caution": "The crystal's structure or ground state is in some doubt; see the notes after the results.", "structure": {"cell": {"a": 5.665, "b": 3.81, "c": 6.411}, "sites": [["Pd", "4c", 0.0119, 0.25, 0.2202], ["As", "4c", 0.2187, 0.25, 0.5843]], "relaxed_in": "r²SCAN", "starting_structure": "a calculated one from the Alexandria database"}, "values": {"plasma_frequency_eV": 5.73, "rms_fermi_velocity_1e5_m_per_s": 6.96, "resistivity_times_mean_free_path_1e-16_ohm_m2": 11.1, "lowest_plasma_frequency_eV": 5.5, "highest_plasma_frequency_eV": 6.1, "resistivity_times_mean_free_path_along_best_axis_1e-16_ohm_m2": 9.63, "resistivity_times_mean_free_path_along_worst_axis_1e-16_ohm_m2": 12.1}, "ground_state": {"method": "r²SCAN", "program": "dft", "energy_above_hull_meV_per_atom": 65, "magnetic_order": "none"}, "notes_on_the_results": {"notes": ["The plasma frequency is 6.10 eV along b, 5.58 along a and 5.50 along c, with a root mean square of 5.73. On their own k-mesh, these sums have 0.45 states per eV and atom at the Fermi level.", "The resistivity times λ is 9.63 × 10⁻¹⁶ Ω m² along b, 12.0 along a and 12.1 along c, with a harmonic mean of 11.1.", "The remaining notes are on the crystal's structure and ground state.", "Another structure of this formula, one built by analogy with a form of NiAs, in space group Cmc2_1, lies 12 meV per atom below the crystal."]}, "run_times": {"this_property": ["r²SCAN single point with band energies (8 atoms, 320 k-points, bands at 105 k-points): 24 s on 4 vCPUs (Intel Xeon).", "r²SCAN single point with band energies, 7 runs (8 atoms, 320 k-points): from 6 s (bands at 260 k-points) to 42 s (bands at 644 k-points) on 16 vCPUs, summing to 2.4 min.", "BoltzTraP2, band interpolation and Boltzmann transport, 4 runs (8 atoms, 6 bands): from 8 s (105 irreducible k-points) to 19 s (1,683 irreducible k-points) on 4 vCPUs (AMD EPYC), summing to 44 s.", "Together these used 42 vCPU-minutes."]}}